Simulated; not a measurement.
{"formula": "BP", "space_group": "F-43m", "property": "the electronic and static permittivities, Born charges and optical vibrations at Γ", "method": {"name": "the dielectric response, starting from the crystal as relaxed in r²SCANh", "program": "our DFT code", "run_in": "r²SCANh", "by_quantity": ["birefringence: r²SCANh, of the electrons alone, at long wavelengths; in size", "refractive index: r²SCANh, of the electrons alone, at long wavelengths"], "in_general": "Perturbation theory gives the electronic permittivity and, except in most magnets, the Born charges. Where it can't take the ground state's functional, another stands in. Harmonic vibrations give the ions' part. Against measurements, r²SCAN's electronic permittivity was typically 5% off (HSE06's 2%), at worst 31% high or 66% low, and the top frequency 3%. Across 120 crystals, r²SCAN's static permittivity was typically 4% off below 20, and 21% above. Our DFT code gives the electrons' response and force constants. A repeat uses VASP. Our own scripts take slopes where runs give only forces or Berry phases, impose symmetry and sum rules, find the modes, and apply Gonze and Lee's formulas.", "caveats": ["Our DFT code calculated the response to a field and the vibrations at Γ by perturbation theory in r²SCANh, for the relaxed crystal. The field's k-mesh was a little too coarse. So the response is corrected by two thirds of the change that r²SCAN shows from that mesh to a converged one, since HSE06's electronic permittivity changed by about that share in our tests."]}, "values": {"electronic_permittivity": 8.42, "static_permittivity": 8.5, "refractive_index": 2.902, "birefringence": 0, "lowest_optical_vibration_at_Γ_in_cm⁻¹": 833, "highest_vibration_at_Γ_without_the_longitudinal_shift_in_cm⁻¹": 833, "highest_vibration_at_Γ_with_the_longitudinal_shift_in_cm⁻¹": 837}, "structure": {"cell": {"a": 4.53}, "sites": [["B", "4a", 0, 0, 0], ["P", "4c", 0.25, 0.25, 0.25]], "relaxed_in": "r²SCANh", "starting_structure": "a measured one from the Crystallography Open Database"}, "notes_on_the_results": {"notes": ["Our DFT code calculated the response to a field and the vibrations at Γ by perturbation theory in r²SCANh, for the relaxed crystal. The field's k-mesh was a little too coarse. So the response is corrected by two thirds of the change that r²SCAN shows from that mesh to a converged one, since HSE06's electronic permittivity changed by about that share in our tests. Uncorrected, its mean is 8.26.", "Electronic permittivity ε∞, with the ions held: 8.42. Well below the gap and above the vibrations, the mean gives a refractive index of 2.902.", "Born charges in e, as means over directions: B −0.46, P +0.46.", "Static permittivity, with the ions free and the cell held: 8.50. The ions' part comes from the vibration at 833 cm⁻¹, whose kinetic energy is 74% B and 26% P.", "Optical vibrations at Γ, without the longitudinal shift, in cm⁻¹: 833* (×3). Those marked * are infrared-active. With the field that a long polar wave brings, the highest frequency in any direction is 837 cm⁻¹."]}, "run_times": {"this_calculation": ["Our DFT code, r²SCANh DFPT Γ-point phonons with their ground state (2 atoms, 7×7×7 k-mesh): 10 s on 16 vCPUs (Intel Xeon).", "Our DFT code, r²SCANh single point (2 atoms, 5×5×5 k-mesh): 2 s on 16 vCPUs (Intel Xeon).", "Our DFT code, r²SCANh DFPT permittivity and Born charges with their ground state, 2 runs (2 atoms): 4 s (5×5×5 k-mesh) and 7 s (7×7×7 k-mesh) on 16 vCPUs (Intel Xeon).", "Our DFT code, r²SCAN DFPT permittivity and Born charges with their ground state, 2 runs (2 atoms, 7×7×7 k-mesh): 3 s and 8 s (8×8×8 k-mesh for the field's response in a reduced basis) on 4 vCPUs (Intel Xeon).", "Together these used 6.9 vCPU-minutes."]}}